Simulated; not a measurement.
{"formula": "AgCdSb", "space_group": "F-43m", "property": "optical response and colour of a metal", "method": {"name": "r²SCAN+rVV10", "program": "dft", "known_error": "In our tests on 21 metals, its reflectance near 633 nm missed the measured one by 4 percentage points in the median, but by 19 to 28 in copper, TiN and AuAl₂, and in an earlier test by 38 in VN."}, "notes": ["The spectrum is that of independent particles, without local fields or spin–orbit coupling. The free electrons' damping isn't calculated, but taken as 0.1 eV. The transitions between bands are smeared by 0.1 eV, and their lifetimes, which would smooth peaks and dips, are left out.", "A reflectance is a flat surface's at normal incidence, and the colour is that of its mirror reflection in daylight. They and ε are means over polarisations. The film is free-standing and has that mean ε, and the sunlight is AM1.5G. The sphere is far smaller than the wavelength, and a value for a range is a mean over photon energy.", "r²SCAN+rVV10 puts the filled d bands of Ag too high, so any transitions from them begin too low, in a true metal by some tenths of an eV.", "The lowest plasmon is taken as the first energy at which ε₁ rises through zero with an ε₂ under 2, or under 5 if that zero is sharp. The strongest peak of energy loss can lie far higher. Over 8 eV ε₁ often grazes zero, so the plasmon can be many eV wide, and another zero could have counted. Its energy hasn't been tested against measurement."], "values": {"unscreened_plasma_energy_of_free_electrons_eV": 5.0, "lowest_plasmon_eV": 11.2, "interband_onset_eV": null, "reflectance_percent": {"450 nm": 65, "550 nm": 66, "633 nm": 52, "650 nm": 51}, "permittivity_at_633_nm": {"ε1": 17, "ε2": 23}, "interband_ε2": {"0.5 eV": 0.7, "0.75 eV": 0.81, "1 eV": 4.3, "1.25 eV": 9.8, "1.5 eV": 17, "2 eV": 24, "3 eV": 15, "5 eV": 4.5}, "colour_CIELAB": {"L*": 84, "a*": -11, "b*": -2, "C*": 11}, "sunlight_absorbed_by_an_opaque_piece_percent": 43, "daylight_through_a_10_nm_film_percent": 10, "absorption_of_a_small_sphere_in_water_um2_per_um3": {"400 to 700 nm": 9.6, "700 to 1350 nm": 4.9}, "mean_interband_ε2_from_800_to_2500_nm": 6.2}, "structure": {"cell": {"a": 6.578}, "sites": [["Ag", "4a", 0, 0, 0], ["Cd", "4c", 0.25, 0.25, 0.25], ["Sb", "4d", 0.75, 0.75, 0.75]], "relaxed_in": "r²SCAN+rVV10", "starting_structure": "a calculated one from the Materials Project"}, "ground_state": {"method": "r²SCAN+rVV10", "program": "dft", "energy_above_hull_meV_per_atom": 70, "magnetic_order": "none"}, "notes_on_the_results": {"notes": ["The mean ε₁ first rises through zero at 0.96 eV, but with an ε₂ of 6.4 that is too damped to count as a plasmon. The lowest zero that is sharp, or has little loss, is the plasmon at 11.20 eV.", "Up to 8 eV, the mean ε₂ of the transitions between bands has a local peak of 54 at 2.3 eV. It is already over 1 at 0.3 eV, the lowest energy that is looked at, so no onset is given. But it falls under 1 higher up. Counting only energies below 5 eV, it stays there longest from 0.47 eV, and that stretch ends at 0.77 eV. A clear window, in which it stays under 1 just above the plasmon, is looked for only where the plasmon lies under 5 eV.", "Between 0.5 and 5 eV, a small sphere of it in water absorbs with its most prominent peak at 0.91 eV, where its cross-section for each volume is 16 μm² per μm³ and ε is −3.8 + 6.0i. By 5 eV that cross-section has risen further, to 118. The sphere's plasmon needs ε₁ near −3.5 and a small ε₂."]}, "run_times": {"this_property": ["r²SCAN+rVV10 single point with independent-particle optics (3 atoms, 1,024 k-points, 21 empty bands): 1.9 min on 4 vCPUs (AMD EPYC)."]}}